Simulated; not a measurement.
{"formula": "CuGaTe2", "space_group": "I-42d", "property": "relaxed structure and ground state", "method": {"name": "BLYP", "program": "dft", "in_general": "The crystal is relaxed with density functional theory in a plane-wave PAW code, using BLYP, a GGA functional, with spin. DFT starts from a learned potential's guess (PET-MAD or PET-OMat) where that lies near the starting structure, and from the starting structure too where the guess goes far. A few collinear magnetic orders are tried wherever a moment survives, and the relaxation keeps the starting symmetry unless such an order lowers it. All this is at 0 K, for perfectly ordered crystals, without zero-point energy, spin–orbit coupling, a Hubbard U or long-range dispersion forces."}, "values": {"volume_Å3_per_atom": 30.35, "density_g_per_cm3": 5.31, "formation_energy_eV_per_atom": -0.343, "band_gap_eV": 0.0, "magnetic_order": "none"}, "structure": {"cell": {"a": 6.24, "c": 12.469}, "sites": [["Cu", "4a", 0, 0, 0], ["Ga", "4b", 0, 0, 0.5], ["Te", "8d", 0.238, 0.25, 0.125]], "relaxed_in": "BLYP", "starting_structure": "a calculated one from the Materials Project", "before_relaxation": {"space_group": "I-42d", "cell": {"a": 6.025, "c": 12.025}, "sites": [["Cu", "4a", 0, 0, 0], ["Ga", "4b", 0, 0, 0.5], ["Te", "8d", 0.2386, 0.25, 0.125]]}}, "measured": ["Measured at an unlisted temperature: a = 5.994 Å and c = 11.910 Å (Hahn et al., Zeitschrift für anorganische und allgemeine Chemie 271, 153, 1953; COD 1542204). The relaxed volume is 13.5% larger. Only the cell is compared, since that entry's coordinates are uncertain."], "notes_on_the_results": {"notes": ["Relaxed CuGaTe₂: space group I-42d, 8 atoms in the primitive cell, 30.35 Å³ per atom, 5.31 g/cm³", "Neighbours: Cu has 4 Te at 2.66 Å [CuTe₄ tetrahedron]. Ga has 4 Te at 2.75 Å [GaTe₄ tetrahedron]. Te has 2 Cu at 2.66 Å and 2 Ga at 2.75 Å.", "Formation energy: −0.343 eV per atom, from fcc Cu (space group Fm-3m), α-Ga (space group Cmce) and trigonal Te (space group P3_121).", "Magnetism: no moments. No lower state came from starting with parallel spins.", "Band gap (BLYP): none, or under 0.05 eV, as the valence and conduction bands touch or nearly do. They are at most 0.01 eV apart, and the search goes no further. The density of states at the Fermi level, averaged over about 0.1 eV, is under 0.02 per eV per atom."]}, "run_times": {"this_calculation": ["BLYP single point, 5 runs (8 atoms): from 5 s (147 k-points, light settings) to 22 s (147 k-points, spin-polarised, light settings) on 4 vCPUs (AMD EPYC), summing to 69 s.", "BLYP relaxation, 2 runs (8 atoms): 14 s (147 k-points, 2 steps) and 28 s (5×5×5 k-mesh, 5 steps) on 4 vCPUs (AMD EPYC).", "BLYP single point with band energies, 3 runs (8 atoms, 200 k-points): from 11 s (bands at 11 k-points) to 32 s (bands at 102 k-points) on 4 vCPUs (AMD EPYC), summing to 55 s.", "BLYP single point with band energies (8 atoms, 200 k-points, bands at 301 k-points): 20 s on 16 vCPUs (AMD EPYC).", "Together these used 16 vCPU-minutes."]}}